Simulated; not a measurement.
{"formula": "Mo5Mn", "space_group": "Cmmm", "property": "electric field gradients and quadrupole couplings", "method": {"name": "r²SCAN", "program": "dft", "known_error": "In our tests on 74 crystals, none a known magnet or with a U, 83 quadrupole couplings lay typically 10% from the measured ones, but small ones can be far off, and in four salts with nearly degenerate d orbitals Fe's Mössbauer splittings were mostly 1.6 to 3 times too large."}, "notes": ["The gradients are for atoms at rest. Vzz is the tensor's principal value of largest size. A coupling is the size of eQVzz/h, for the isotope's tabulated quadrupole moment Q (Stone, IAEA, INDC(NDS)-0833, 2021). A site's number counts its element's sites in the structure's order.", "The gradients are those of the magnetic state, whose order, uneven filling of the orbitals or slight distortion can give a site a gradient or an asymmetry that the structure's symmetry forbids. Where it makes a site's atoms differ, the largest is given. An NQR line leaves out the hyperfine field of that order, which would split it.", "The remaining notes are on the crystal's structure and ground state.", "r²SCAN can give a metal moments that are too large, or that the real one lacks, and can choose the wrong order."], "caution": "Some of these results are doubtful; see the notes after them.", "structure": {"cell": {"a": 4.4, "b": 13.201, "c": 3.15}, "sites": [["Mo", "2a", 0, 0, 0], ["Mo", "4i", 0, 0.3327, 0], ["Mo", "4j", 0, 0.1635, 0.5], ["Mn", "2c", 0.5, 0, 0.5]], "relaxed_in": "r²SCAN", "starting_structure": "a calculated one from the Alexandria database"}, "values": {"sites": {"Mo1": {"Vzz_1e21_V_per_m2": -1.33, "asymmetry": 0.71, "isotope": "95Mo", "quadrupole_coupling_size_MHz": 0.706, "highest_NQR_line_MHz": 0.196}, "Mo2": {"Vzz_1e21_V_per_m2": 0.5, "asymmetry": 0.61, "isotope": "95Mo", "quadrupole_coupling_size_MHz": 0.265, "highest_NQR_line_MHz": 0.075}, "Mo3": {"Vzz_1e21_V_per_m2": 1.04, "asymmetry": 0.85, "isotope": "95Mo", "quadrupole_coupling_size_MHz": 0.551, "highest_NQR_line_MHz": 0.149}, "Mn": {"Vzz_1e21_V_per_m2": 0.07, "asymmetry": 0.72, "Vzz_axis": "along c", "isotope": "55Mn", "quadrupole_coupling_size_MHz": 0.577, "highest_NQR_line_MHz": 0.16}}}, "ground_state": {"method": "r²SCAN", "program": "dft", "energy_above_hull_meV_per_atom": 67, "magnetic_order": "ferromagnetic"}, "notes_on_the_results": {"notes": ["At Mn, a coarser mesh of k-points changes the gradient by 27%.", "By Löwdin's projections, Mn's d orbitals hold 5.62 electrons, and dxy + dx²−y² − (dxz + dyz)/2 − dz² is 0.00, with z along the axis of Vzz. These counts move charge from anions to cations, so they compare only between sites with like neighbours, and to about 0.03 electron. A positive imbalance makes Vzz more positive, but uneven p orbitals, which aren't counted, often outweigh it.", "At Mo1, Mo2 and Mo3, a coarser mesh of k-points may change the gradient by up to a quarter, or by 0.04 × 10²¹ V/m² where it is small.", "Where the asymmetry is near 1, Vzz's sign and axis say little."]}, "run_times": {"this_property": ["r²SCAN single point with electric field gradients, 2 runs (6 atoms, spin-polarised): 51 s (1,950 k-points) and 79 s (4,160 k-points) on 16 vCPUs (Intel Xeon).", "r²SCAN single point (6 atoms, 972 k-points, spin-polarised): 2.4 min on 4 vCPUs (Intel Xeon).", "Together these used 44 vCPU-minutes."]}}